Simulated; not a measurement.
{"formula": "K2Se", "space_group": "Fm-3m", "property": "relaxed structure and ground state", "method": {"name": "BLYP", "program": "dft", "in_general": "The crystal is relaxed with density functional theory in a plane-wave PAW code, using BLYP, a GGA functional, with spin. DFT starts from a learned potential's guess (PET-MAD or PET-OMat) where that lies near the starting structure, and from the starting structure too where the guess goes far. A few collinear magnetic orders are tried wherever a moment survives, and the relaxation keeps the starting symmetry unless such an order lowers it. All this is at 0 K, for perfectly ordered crystals, without zero-point energy, spin–orbit coupling, a Hubbard U or long-range dispersion forces."}, "values": {"volume_Å3_per_atom": 40.44, "density_g_per_cm3": 2.15, "formation_energy_eV_per_atom": -1.228, "band_gap_eV": 2.02, "least_direct_gap_eV": 2.12, "magnetic_order": "none"}, "structure": {"cell": {"a": 7.858}, "sites": [["K", "8c", 0.25, 0.25, 0.25], ["Se", "4a", 0, 0, 0]], "relaxed_in": "BLYP", "starting_structure": "a measured one from the Crystallography Open Database", "before_relaxation": {"space_group": "Fm-3m", "cell": {"a": 7.676}, "sites": [["K", "8c", 0.25, 0.25, 0.25], ["Se", "4a", 0, 0, 0]]}}, "measured": ["Measured at an unlisted temperature: a = 7.676 Å (Zintl et al., Zeitschrift für Elektrochemie und angewandte physikalische Chemie 40, 588, 1934; COD 1011376). Cells that old were often given in kX units, and so may be 0.2% too short. The relaxed volume is 7.3% larger."], "notes_on_the_results": {"notes": ["Relaxed K₂Se: space group Fm-3m, 3 atoms in the primitive cell, 40.44 Å³ per atom, 2.15 g/cm³", "Neighbours: K has 4 Se at 3.40 Å [KSe₄ tetrahedron]. Se has 8 K at 3.40 Å [SeK₈ cube]. The shortest K–K distance is 3.93 Å.", "Formation energy: −1.228 eV per atom, from bcc K (space group Im-3m) and trigonal Se (space group P3_121).", "Magnetism: no moments survive from a start with parallel spins.", "Band gap (BLYP): 2.02 eV, indirect, from X to Γ. The least direct gap is 2.12 eV, at Γ."]}, "run_times": {"this_calculation": ["BLYP single point (3 atoms, 5×5×5 k-mesh, spin-polarised): 2 s on 4 vCPUs (Intel Xeon).", "BLYP relaxation, 2 runs (3 atoms): 4 s (7×7×7 k-mesh, 2 steps) and 6 s (5×5×5 k-mesh, 7 steps) on 4 vCPUs (Intel Xeon).", "BLYP single point with band energies, 2 runs (3 atoms, 4×4×4 k-mesh): 2 s (bands at 33 k-points) and 2 s (bands at 11 k-points) on 4 vCPUs (AMD EPYC).", "Together these used 64 vCPU-seconds."]}}